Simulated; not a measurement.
{"property": "core-level binding energies and their shifts (XPS)", "surface": "bare Ru(0001)", "species": "ZrCl4 (zirconium tetrachloride), adsorbed whole. Its Zr is bonded to 1 Ru of the surface; 2 of its Cl are each bonded to 1 Ru of the surface; 2 of its Cl are each bonded to 2 Ru of the surface.", "structure_from": "r²SCAN+rVV10 in our DFT code relaxed it, after a search with a learned potential. It's the lowest structure found in which the adsorbate stays whole, and its reactions, which may lead lower, weren't searched for. In that functional it lies at -3.24 eV from the clean slab and the free adsorbate.", "series": ["Core levels after adsorption of compounds of Zr on bare Ru(0001), changing the ligands", "Core levels after adsorption of the compounds MCl4 on bare Ru(0001), changing the central atom M", "Core levels after adsorption of ZrCl4 on the close-packed faces of bare metals, changing the metal", "Core levels after adsorption of ZrCl4 on the metals, nitrides and oxides that meet in selective deposition, changing the surface", "Core levels after adsorption of ZrCl4 on Ru(0001), changing how the surface is ended"], "slab": "The slab was cut from the bulk crystal, with 4 atomic layers. The lowest 2 are held at the bulk's places. Here its cell has 64 Ru, Zr and 4 Cl in all, on 1.01 nm², which makes 0.99 of the added species per nm².", "definition": "A binding energy is the energy that takes one electron out of that atom's core shell, with the other electrons relaxed and the nuclei held, as in the main line of an X-ray photoelectron spectrum (XPS). It counts from the Fermi level. For a shift from a gas, the clean face's work function is added. A shift is this line less the other, so that a positive one is a higher binding energy. Its initial-state part is the change in the depth of the shell's Kohn–Sham level without a hole, and its final-state part is the rest, which is negative where the hole is better screened. Satellites, multiplets and vibrations are left out.", "method": "Plane-wave PAW DFT in VASP 6.6.1, in r²SCAN, RPBE and PBEsol, all on that one structure, with a cutoff of 450 eV, real-space projectors, Gaussian smearing of 0.15 eV, a shifted 3×3 mesh, and the Coulomb kernel cut off across the vacuum. The PAW files are Ru, Zr_sv and Cl_GW. Each energy is the difference of two self-consistent total energies, with and without the hole (ΔSCF). The hole is spherical and has no spin, and the rest of the core is frozen. The runs have no spin. The electron goes to the Fermi level. Our own classical correction, for a charge and its mirror image with the calculated dipole, takes out the repulsion of the hole's periodic images. Charges are Bader's, from critic2, and count the hole's own. They're only a rough guide to a shift, since a hole makes its atom's basin swell, and the border between two atoms of one element moves easily. So a species' gain of Bader electrons overstates what the hole draws from the slab, most of all where its atom is bonded to the surface. A bond here is a distance within about 0.4 Å of the sum of two covalent radii.", "scale": "The calculation gives only differences, so each functional is made to match one measured line of each element, which no shift depends on: Zr 3d5/2 at 178.8 eV from the Fermi level in zirconium (as given by the X-Ray Data Booklet); Cl 2p3/2 at 207.39 eV in HCl gas (as given by Beach, 1985); Ru 3d5/2 at 280 eV from the Fermi level in ruthenium (as given by the X-Ray Data Booklet).", "known_errors": "Our lab check was on faces of metals, clean and with atoms or small molecules. r²SCAN missed 19 measured shifts of the substrate's own top atoms by 0.07 eV on average, or 20% of their mean size (RPBE by 0.06 eV and PBEsol by 0.06 eV), and by 0.1 at most, and had the right sign in 15 of the 15 of 0.2 eV or more. It missed 34 binding energies by 0.20 eV on average, or 0.05% (RPBE by 0.26 eV and PBEsol by 0.27 eV), and by 0.7 at most. In a change of those from one species or surface to another it missed by 0.29 eV, or 23% of the changes' mean size. That met our own marks. It had no case like this one, with such a species on this sort of substrate, so these values' errors may be larger. A transition metal's own line in a compound is less sure: r²SCAN missed 6 measured shifts of Ti, Cr, Fe and Co between gases by 0.45 eV on average, or 18% (HSE06 by 0.30 eV). The scale of Zr is set in a metallic crystal, and carries over to other materials less well. On such scales r²SCAN's binding energies of gases were off from measurements by -0.1 to +0.1 eV for Sn, -1.2 to -0.3 eV for Ti, -1.1 to -0.3 eV for Cr, +0.3 to +0.4 eV for Fe and +0.2 to +0.9 eV for Co (at most 0.3%), and no other element was tested. A distance between such a line and another element's has that error too, and shifts between like compounds should be surer. On the molecules by which we chose the PAW files, r²SCAN's shifts differed on average from those of all-electron PySCF, whose whole core relaxes, by 0.05 eV for Zr (2%; 4 molecules; 0.05 eV in the final-state part alone), 0.09 eV for Cl (3%; 7 molecules; 0.03 eV in the final-state part alone) and 0.34 eV for Ru (5%; 3 molecules; 0.07 eV in the final-state part alone). In tests on Al, Cu or Ru, a line moved by 0.02 eV on average and 0.07 at most with the holes twice as far apart, at the same coverage (6 holes, in PBEsol); by 0.01 eV on average and 0.02 at most with a finer k-mesh (6 holes, in PBEsol); by 0.04 eV on average and 0.14 at most with a cutoff of 600 eV and exact projectors (6 holes, in r²SCAN). At the top of a tall species the holes' distance moved one by 0.11 eV. No thicker slab of a metal was tested. No shift of a surface species from a free molecule was checked against measurements, and such a one also has the error of the face's vacuum level. The lines are for this coverage, and include the field of the species in the other cells. In three PBEsol tests outside metals, a quarter of the coverage moved a line by 0.14 to 0.37 eV, or 14 to 27% of the species' change to the vacuum level. A line also depends on its structure: bonds 0.02 Å shorter moved one molecule's Hf 4f by 0.22 eV.", "substrate": {"about": "Its own lines are of a hole in a supercell of 96 atoms of the bulk crystal, at the slab's calculated lattice. The scales' crystals have lattices of their own, so even a pure metal's line can differ a little from the one that sets its scale.", "binding_energy_eV": {"Ru 3d5/2": {"r²SCAN": 279.99, "RPBE": 280.0, "PBEsol": 279.99}}, "clean_face's_work_function_eV": {"r²SCAN": 5.05, "RPBE": 4.87, "PBEsol": 5.17}, "work_function_with_the_species_in_r²SCAN_eV": 4.62}, "lines": [{"line": "Zr 3d5/2", "atom": "Zr1", "which_is": "Zr in ZrCl4, bonded to 4 Cl, and to Ru of the surface", "atoms_like_it_with_itself": 1, "bond_lengths_ang": {"Cl": [2.52, 2.52, 2.57, 2.57], "surface Ru": [2.36]}, "height_over_the_clean_face's_outermost_heavy_atom_ang": 2.2, "binding_energy_eV": {"r²SCAN": 180.12, "RPBE": 180.0, "PBEsol": 179.94}, "shifts": [{"from": "free ZrCl4's Zr bonded to 4 Cl", "eV": {"r²SCAN": -4.18, "RPBE": -4.13, "PBEsol": -3.84}, "initial-state_part_in_r²SCAN_eV": -0.92, "final-state_part_in_r²SCAN_eV": -3.26}], "in_r²SCAN": {"bader_charge_without_and_with_the_hole_e": [1.88, 1.58], "species'_gain_of_bader_electrons_with_the_hole": 1.16, "correction_for_the_hole's_images_already_included_eV": 0.0}}, {"line": "Cl 2p3/2", "atom": "Cl2", "which_is": "Cl in ZrCl4, bonded to Zr, and to 2 Ru of the surface", "atoms_like_it_with_itself": 2, "bond_lengths_ang": {"Zr": [2.57], "surface Ru": [2.61, 2.62]}, "height_over_the_clean_face's_outermost_heavy_atom_ang": 2.3, "binding_energy_eV": {"r²SCAN": 199.03, "RPBE": 199.04, "PBEsol": 199.08}, "shifts": [{"from": "free ZrCl4's Cl bonded to Zr", "eV": {"r²SCAN": -1.92, "RPBE": -1.99, "PBEsol": -1.76}, "initial-state_part_in_r²SCAN_eV": 0.82, "final-state_part_in_r²SCAN_eV": -2.74}], "in_r²SCAN": {"bader_charge_without_and_with_the_hole_e": [-0.6, -0.07], "species'_gain_of_bader_electrons_with_the_hole": 0.6, "range_of_the_like_atoms'_initial-state_shifts_from_this_one_eV": [0.0, 0.09], "correction_for_the_hole's_images_already_included_eV": -0.01}}, {"line": "Cl 2p3/2", "atom": "Cl3", "which_is": "Cl in ZrCl4, bonded to Zr, and to Ru of the surface", "atoms_like_it_with_itself": 2, "bond_lengths_ang": {"Zr": [2.52], "surface Ru": [2.54]}, "height_over_the_clean_face's_outermost_heavy_atom_ang": 2.6, "binding_energy_eV": {"r²SCAN": 198.62, "RPBE": 198.64, "PBEsol": 198.65}, "shifts": [{"from": "free ZrCl4's Cl bonded to Zr", "eV": {"r²SCAN": -2.33, "RPBE": -2.39, "PBEsol": -2.18}, "initial-state_part_in_r²SCAN_eV": 0.16, "final-state_part_in_r²SCAN_eV": -2.49}], "in_r²SCAN": {"bader_charge_without_and_with_the_hole_e": [-0.62, -0.04], "species'_gain_of_bader_electrons_with_the_hole": 0.61, "correction_for_the_hole's_images_already_included_eV": -0.02}}, {"line": "Ru 3d5/2", "atom": "Ru4", "which_is": "surface Ru bonded to 9 Ru, and to Cl of the species", "atoms_like_it_with_itself": 6, "bond_lengths_ang": {"Ru": "2.57 to 2.73", "species Cl": [2.62]}, "height_over_the_clean_face's_outermost_heavy_atom_ang": 0.0, "binding_energy_eV": {"r²SCAN": 279.67, "RPBE": 279.69, "PBEsol": 279.72}, "shifts": [{"from": "the substrate's own line", "eV": {"r²SCAN": -0.33, "RPBE": -0.31, "PBEsol": -0.27}, "initial-state_part_in_r²SCAN_eV": -0.26, "final-state_part_in_r²SCAN_eV": -0.07}], "in_r²SCAN": {"bader_charge_without_and_with_the_hole_e": [0.06, -0.22], "range_of_the_like_atoms'_initial-state_shifts_from_this_one_eV": [-0.01, 0.1], "correction_for_the_hole's_images_already_included_eV": 0.0}}, {"line": "Ru 3d5/2", "atom": "Ru5", "which_is": "surface Ru bonded to 9 Ru, and to Zr of the species", "atoms_like_it_with_itself": 1, "bond_lengths_ang": {"Ru": "2.53 to 2.73", "species Zr": [2.36]}, "height_over_the_clean_face's_outermost_heavy_atom_ang": -0.1, "binding_energy_eV": {"r²SCAN": 279.51, "RPBE": 279.53, "PBEsol": 279.51}, "shifts": [{"from": "the substrate's own line", "eV": {"r²SCAN": -0.49, "RPBE": -0.46, "PBEsol": -0.48}, "initial-state_part_in_r²SCAN_eV": -0.67, "final-state_part_in_r²SCAN_eV": 0.18}], "in_r²SCAN": {"bader_charge_without_and_with_the_hole_e": [-0.37, -0.63], "correction_for_the_hole's_images_already_included_eV": 0.0}}], "agreement_of_the_functionals": {"shifts_whose_sign_they_agree_on": 5, "shifts_whose_sign_they_disagree_on": 0, "their_mean_span": "0.17 eV, or 9% of the shifts' mean size"}, "clean_face's_top_atoms'_binding_energies_in_r²SCAN_eV": ["Ru bonded to 9 Ru, 0.0 Å deep: 279.65", "Ru bonded to 12 Ru, 2.0 Å deep: 280.16"], "structure": {"about": "In Å, with z along the outward normal. The atoms with lines are numbered, and the rest of the species and the slab's nearest atoms follow.", "cell_ang": [[10.788, 0.0, 0.0], [-5.394, 9.343, 0.0], [0.0, 0.0, 19.0]], "atoms": ["Zr1 0.00 0.00 0.00", "Cl2 0.01 2.57 0.04", "Cl3 2.49 0.04 0.35", "Ru4 -1.33 -2.29 -2.22", "Ru5 0.01 0.08 -2.36", "Cl -2.49 0.04 0.35", "Cl 0.00 -2.57 0.01", "Ru 1.39 0.86 -4.33", "Ru -1.36 0.86 -4.33", "Ru -2.70 0.07 -2.17", "Ru 0.01 -1.50 -4.34", "Ru 2.72 0.07 -2.17", "Ru -2.68 -1.48 -4.27", "Ru -1.34 -3.82 -4.29", "Ru -1.32 2.45 -2.21", "Ru 1.34 2.45 -2.22", "Ru 1.35 -2.29 -2.22", "Ru -2.69 -4.60 -2.26", "Ru 0.01 -4.64 -2.25", "Ru -4.06 -2.27 -2.24", "Ru -5.38 -4.56 -2.25"]}, "run_times": ["the ground state of a slab in VASP, in PBEsol and then RPBE and then r²SCAN (69 atoms): 1,859 s on 16 vCPUs (AMD EPYC).", "a core hole of a slab in VASP, in PBEsol and then RPBE and then r²SCAN, 5 runs (69 atoms): 981 to 1,983 s each on 16 vCPUs (AMD EPYC, Intel Xeon)."]}